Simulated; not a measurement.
{"step": "CHCHCHCHCHCHCHCH* → CHCHCHCHCHCHCCH* + H*", "face": "Cu(111)", "about": "Part of a network of reactions for the thermal atomic layer deposition of Cu on itself. The slab was cut from the crystal at rev-vdW-DF2's lattice (a = 3.608 Å), and is 6.2 Å thick, with its lowest 50% of atoms held. In rev-vdW-DF2's tests of this slab with Cl, CO and an adatom, a finer k-mesh than the energies' moved an energy of adsorption by up to 0.02 eV (1.4%), a wider cell (where the site was the same) by 0.03 eV (2.2%), and more held layers by 0.04 eV (3.0%), where the percentages are of those energies' mean size.", "method": "Plane-wave PAW DFT in our DFT code. rev-vdW-DF2 made the structures and vibrations, from starts that learned potentials proposed, and r²SCAN+rVV10, optB88-vdW and RPBE are single points on those structures. optB88-vdW is close kin to rev-vdW-DF2, so their agreement shows little, and RPBE has no dispersion, so it binds large fragments too weakly. A star marks what is adsorbed. Each fragment is alone in its cell on a clean face, where a film that grows is crowded and rough. Energies are electronic, with no zero-point energy unless they say so. The slab is Cu64, with its lowest 32 atoms held, in a cell of 0.90 nm² by 22.5 Å, with a dipole correction. Its k-mesh is 2×2 shifted for structures and 4×4 shifted for energies, which are extrapolated from a Gaussian smearing of 0.2 eV. Each energy had a search for lower electronic states. rev-vdW-DF2's also tested for a magnet, and the other methods have spin only where it found one. Wavenumbers are with the slab held still, so by the reduced mass the stretch of a bond to one of its atoms is too low, by up to about half where that atom is much the lighter. Reactants and products are each at their lowest found, and apart, from runs that aren't among those timed here. Atoms count as bonded within 1.22 times the sum of their covalent radii plus 0.1 Å, and hollows of different stacking aren't told apart.", "search": "The learned potential PET-MAD began 18 scans and 40 guesses with the bonds half made, and refined the lowest, which it also tried at 24 other places. Another learned potential climbed from 32 copies of the lowest tops. DFT tried 4 of the lowest paths, and a lower one may exist. Moves between sites and conformers are taken to be faster than the step. One calculator jumped between all these structures, which is the likely cause of any warning on its trajectory's energy.", "known_errors": ["Against 15 barriers of small molecules on Ru, Rh, Ir and NiAl, derived from measurements (three are those of functionals that match molecular beams, one of them RPBE), the mean absolute error was 0.41 eV (46% of the mean size) in rev-vdW-DF2, 0.50 (55%) in r²SCAN+rVV10, 0.35 (39%) in optB88-vdW and 0.16 (18%) in RPBE. On average rev-vdW-DF2 put the 7 from the gas 0.56 eV (77%) too low, the 5 splittings on the surface 0.29 eV (31%) too low and the 3 recombinations 0.28 eV (22%) too high. In rev-vdW-DF2, 29 differences between them of over 0.2 eV (0.87 on average) were 58% off, and 86% had the right sign. So rev-vdW-DF2 missed our pass mark (0.2 eV and 25%, with differences under 50% off and 85% right in sign). RPBE met it. Trends between faces are barely tested. No measured case had a halogen, a precursor or a large ligand, or was on Mo or a silicide.", "A random 162 steps were searched again on PET-MAD alone, about three times as hard and from another seed. In rev-vdW-DF2 its top was over 0.1 eV lower (about 14% of a typical barrier) in 24, and that much higher in 11. Only 10 of the lower ones were converged saddles that lead to the products, and those were at most 0.5 eV lower.", "As a test of the program alone, VASP made r²SCAN+rVV10 single points on the same structures for 1099 steps of smaller fragments without spin. Its barriers differed from our DFT code's by a mean 0.004 eV (0.6% of their mean size), and by at most 0.03."], "outcome": "The top is a saddle that was converged on DFT's forces, with a negative curvature along its mode. DFT relaxations from its two sides gave the structures before and after it. Those could stop at 0.05 eV/Å, so either may be a shelf and no true minimum.", "top_above_the_reactants_eV": {"rev-vdW-DF2": 1.5, "r²SCAN+rVV10": 1.55, "optB88-vdW": 1.54, "RPBE": 1.56, "range": "0.06 eV, 4% of their mean size (0.05 eV without RPBE)"}, "reaction_energy_eV": {"rev-vdW-DF2": 0.56, "r²SCAN+rVV10": 0.48, "optB88-vdW": 0.61, "RPBE": 0.54, "range": "0.13 eV, 24% of their mean size (0.13 eV without RPBE)", "signs": "agree"}, "rates": {"about": "By transition-state theory, at kT/h over the highest in free energy of the top and the two sides, with no tunnelling, diffusion or count of equivalent paths. Where two fragments meet, a constant is per site, and is to be multiplied by both coverages. The adsorbate's atoms vibrate harmonically on a rigid slab, with imaginary modes and those under 50 cm⁻¹ raised to that, which understates the entropy of what is loosely bound.", "°C": [200, 300, 400], "forward": {"rev-vdW-DF2_zero_point_change_to_the_top_eV": -0.17, "rev-vdW-DF2_prefactor_over_the_top_at_300_°C_per_s": "1.1e+13", "log10_rate_constant_per_s": {"rev-vdW-DF2": [-1.1, 1.4, 3.2], "r²SCAN+rVV10": [-1.7, 1.0, 2.9], "optB88-vdW": [-1.6, 1.1, 2.9], "RPBE": [-1.8, 0.9, 2.8], "range": [0.7, 0.5, 0.4], "range_without_RPBE": [0.6, 0.4, 0.3]}}, "backward": {"rev-vdW-DF2_zero_point_change_to_the_top_eV": -0.02, "rev-vdW-DF2_prefactor_over_the_top_at_300_°C_per_s": "5.7e+12", "log10_rate_constant_per_s": {"rev-vdW-DF2": [3.0, 4.7, 5.9], "r²SCAN+rVV10": [1.6, 3.5, 4.9], "optB88-vdW": [3.0, 4.7, 5.9], "RPBE": [2.0, 3.9, 5.3], "range": [1.4, 1.2, 1.0], "range_without_RPBE": [1.4, 1.2, 1.0]}}}, "in_rev-vdW-DF2": {"apart": {"CHCHCHCHCHCHCHCH*": "C to 3 Cu (×2); C to 1 Cu (×6)", "CHCHCHCHCHCHCCH*": "C to 3 Cu (×3); C to 1 Cu (×3)", "H*": "H to 3 Cu"}, "along_the_path": {"before": {"eV_against_the_top_on_the_structures_mesh": -1.02, "parting_C13–H14_Å": 1.1, "bonded": "C to 3 Cu (×2); C to 1 Cu (×4)"}, "top": {"eV_against_the_top_on_the_structures_mesh": 0.0, "parting_C13–H14_Å": 1.73, "bonded": "C to 3 Cu; C to 1 Cu (×4); C to 2 Cu (×2); H to 1 Cu"}, "after": {"eV_against_the_top_on_the_structures_mesh": -0.69, "parting_C13–H14_Å": 3.11, "bonded": "C to 3 Cu (×3); C to 1 Cu (×3); H to 3 Cu"}}, "at_the_top": {"bonds_to_the_slab_Å": {"C1–Cu(s)": [1.99, 2.13, 2.24], "C3–Cu(s)": [2.24], "C5–Cu(s)": [2.31], "C7–Cu(s)": [2.2], "C11–Cu(s)": [2.36], "C13–Cu(s)": [2.03, 2.31], "H14–Cu(s)": [1.56], "C15–Cu(s)": [1.99, 2.12]}, "own_bonds_Å": {"C1–C3": 1.41, "C3–C5": 1.45, "C5–C7": 1.4, "C7–C9": 1.44, "C9–C11": 1.4, "C11–C13": 1.44, "C13–C15": 1.36}, "bader_charge_e": -1.16, "bader_charges_e": {"C1": -0.4, "C3": -0.07, "C5": -0.09, "C7": -0.1, "C9": -0.07, "C11": -0.06, "C13": -0.26, "C15": -0.28}, "work_function_eV": {"clean": 5.02, "with_it": 4.05}, "d_band_centre_of_the_bonded_atoms_when_clean_eV": -2.44, "largest_move_of_a_slab_atom_Å": 0.17, "wavenumbers_cm-1": "1043i 100 118 150 167 186 237 270 300 326 341 349 393 427 439 508 574 643 682 708 729 746 804 837 863 884 894 980 995 1075 1130 1180 1204 1239 1242 1346 1382 1411 1438 1484 1568 2844 2982 2991 3037 3039 3051 3066", "structure_Å": "C1 0.00 0.00 1.57; H2 -0.91 0.44 2.03; C3 0.36 -1.19 2.23; H4 -0.37 -1.67 2.90; C5 1.68 -1.77 2.25; H6 1.78 -2.81 2.57; C7 2.84 -0.97 2.17; H8 2.66 0.11 2.16; C9 4.19 -1.41 2.38; H10 4.36 -2.44 2.72; C11 5.30 -0.57 2.26; H12 6.28 -0.95 2.57; C13 5.26 0.74 1.66; H14 6.89 1.16 1.29; C15 4.48 1.86 1.67; H16 3.80 2.08 2.50; Cu(s) -0.19 -1.50 0.08; Cu(s) -1.44 0.75 0.03; Cu(s) 1.10 0.83 0.13; Cu(s) 2.42 -1.50 0.07; Cu(s) 4.98 -1.51 0.12; Cu(s) 3.67 0.84 -0.02; Cu(s) 6.30 0.71 -0.09; Cu(s) 4.91 3.05 0.13"}}, "run_times": ["a search for a fragment's poses with the learned potential PET-MAD (80 atoms): 1,096 s on 16 vCPUs (Intel Xeon).", "a search for a step's saddles with the learned potential PET-MAD (80 atoms): 731 s on 16 vCPUs (Intel Xeon).", "rev-vdW-DF2 search for a saddle and its ends in our DFT code, with the learned potential PET-MAD choosing the steps, 2 runs (80 atoms): 257 to 665 s each on 16 vCPUs (AMD EPYC).", "rev-vdW-DF2 relaxation of a slab in our DFT code (64 atoms): 33 s on 16 vCPUs (AMD EPYC).", "rev-vdW-DF2 single point on a slab in our DFT code, with a search for lower electronic states, 3 runs (64 to 80 atoms): 61 to 339 s each on 16 vCPUs (AMD EPYC, Intel Xeon).", "r²SCAN+rVV10 single point on a slab in our DFT code, with a search for lower electronic states, 2 runs (64 to 80 atoms): 156 to 249 s each on 16 vCPUs (AMD EPYC, Intel Xeon).", "optB88-vdW single point on a slab in our DFT code, with a search for lower electronic states, 2 runs (64 to 80 atoms): 51 to 67 s each on 16 vCPUs (AMD EPYC).", "RPBE single point on a slab in our DFT code, with a search for lower electronic states, 2 runs (64 to 80 atoms): 42 to 321 s each on 16 vCPUs (AMD EPYC, Intel Xeon).", "searches for saddles and their ends with a learned potential, and not DFT (80 atoms): 16 s on one shared H100.", "rev-vdW-DF2 force constants of an adsorbate by finite differences in our DFT code, 3 runs (80 atoms): 461 to 742 s each on 16 vCPUs (AMD EPYC, Intel Xeon)."]}